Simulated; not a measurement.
{"property": "binding of a point defect to a dislocation", "host": "GaN", "host_structure": "wurtzite", "dislocation": "perfect basal screw dislocation", "burgers_vector": "1/3⟨11-20⟩, 3.18 Å long", "line": "⟨11-20⟩", "form": "shuffle set, in the middle of a six-membered ring (rings as seen along the line)", "defect": "Sc in place of Ga", "series": ["Substitutes for Ga, and its vacancy, at the perfect basal screw dislocation (shuffle set) in GaN, by defect", "Sc in place of Ga at the dislocations of GaN, by dislocation"], "definition": "The defect's energy in the perfect crystal less that at its best place found at the core, each over the same cell without it, so that a positive value means attraction. The defect is defined by the atoms added and removed, and may take any shape. The main value has the Fermi level at the middle of each method's own gap, and on each side the charge that HSE06 makes stable there, among those found. The cores' own bands keep their filling.", "cell": "A periodic cell of 576 atoms, 12.7 Å long along the line, has two straight dislocations of opposite sign. Each lies 16 Å from the nearest other, and the cell was strained to cancel its mean stress, except along the line. They were begun undissociated, and the cell is too small for widely split partials. One dislocation takes the defect.", "method": "Plane-wave PAW DFT in our DFT code, at 0 K, with no vibrations or spin–orbit coupling. Every run has a cutoff of 330 eV (the middle of its fade, and below the program's default for many elements) and Gaussian smearing of 0.01 eV. r²SCAN relaxed the structures, at its own lattice. The values in HSE06 and a dielectric-dependent r²SCAN hybrid (18.4% exact exchange, which is 1/ε∞ in r²SCAN) are single points on those. Each supercell's energy follows our DFT code's search for lower electronic states, magnetic ones included. The reference is a perfect supercell of 576 atoms with the same length along the line. Forces are under 0.02 eV/Å, at the k-point (¼, ¼, ¼). Charged cells have Kumagai and Oba's correction, with r²SCAN's static permittivity (a mean of 9.9), and the two cells are aligned by the potential at the atoms farthest from the cores. A charge counts only where our own test finds its carriers bound to the defect, and not spread through the cell or along a core. A carrier that only a hybrid's own relaxation would trap is missed.", "search": "At the core the learned potential PET-MAD made 57 relaxations, from unlike sites and from random leaps. At each charge of the main search another learned potential relaxed 35 starts. DFT relaxed 9 structures: the lowest of those and some sites picked for their strain or bonding, and at other charges its own lowest and some with a bond opened. The perfect crystal was searched likewise, with 3 in DFT.", "known_errors": "This kind of calculation missed its small check against measurements. In Si, r²SCAN binds neutral O 44% and neutral B 90% more strongly than measured, and neutral Au 53% more weakly, though measurements average over sites. A weaker check of sites, mostly against images of nitride alloys, passed with 9 of 10: in eight cases in GaN, AlN and diamond (four from one experiment) r²SCAN puts the solute on the observed side of the core, as its size alone would, and in GaN it picks the dislocation that gathers more Al, but not the one that gathers more Mg. Binding energies in other hosts, and the charge levels, are unchecked. In 15 repeats, a cell with 1.8 times the atoms changed r²SCAN's binding by 0.025 eV (3%) on average, and by up to 0.08 eV (20%) for a charged dopant in GaAs. In 5, a longer line changed it by 0.016 eV (1%) on average. In 29 random cases, two searches from different seeds, one twice as wide and neither with exchanges of atoms, gave main values within 0.05 eV in 25. For a vacancy and an interstitial in SiC they differed by 0.6 and 0.7 eV (19 and 66%). In 6 cases the energy at some charge differed by over 0.1 eV, so the other charges and the levels are less sure. On 67 bindings in 14 semiconductors, r²SCAN in VASP differed by 0.024 eV (2%) on average, and at most by 0.18 eV (43%), for Cu in InP. That leaves out five in which VASP ended in another spin state, and those in which it gave no value. In 58 tests of r²SCAN, PBEsol and RPBE on small cells, these settings gave forces within 0.5% of those at 600 eV with the default cores.", "charge": {"at_the_core": 0, "in_the_perfect_crystal": 0}, "binding_energy_eV": {"r²SCAN": 1.0, "HSE06": 0.99, "dielectric-dependent r²SCAN hybrid": 1.04}, "agreement": "All find attraction. They span 0.05 eV, or 5% of their mean size.", "by_charge": {"+2": {"r²SCAN at the core": "leaves holes in a band", "r²SCAN in the perfect crystal": "leaves holes in a band"}, "0": {"r²SCAN at the core": "4 N at 2.10–2.16 Å, 0.0 μB", "r²SCAN in the perfect crystal": "4 N at 2.06–2.07 Å, 0.0 μB", "binding_eV": {"r²SCAN": 1.0, "HSE06": 0.99}}, "−2": {"r²SCAN at the core": "leaves electrons in a band", "r²SCAN in the perfect crystal": "leaves electrons in a band"}}, "charge_levels": {"about": "Transitions between the charges that count, in eV above the perfect crystal's valence edge, so with no shallow, hydrogen-like ones. HSE06 has only the charges that r²SCAN makes stable in or near its gap, at the core or in the crystal. The core's are given only within the window in which the clean core stays neutral, as judged by the clean array's bands and by opening a bond to trap two carriers, with like trials of one. Here it's narrowed by a deeper trap, which separate runs found by relaxing a guest's charged form without the guest.", "r²SCAN": {"crystal's_gap": 2.37, "in_the_perfect_crystal": "none found", "window": [0.16, 2.15], "at_the_core": "none found", "binding_eV_with_the_Fermi_level_at_the_window's_ends": [1.0, 1.0]}, "HSE06": {"crystal's_gap": 3.21, "in_the_perfect_crystal": "none found", "window": [0.24, 2.98], "at_the_core": "none found", "binding_eV_with_the_Fermi_level_at_the_window's_ends": [0.99, 0.99]}}, "by_place": {"about": "r²SCAN's binding at each unlike place that it relaxed, with the charge 0 there and in the perfect crystal.", "columns": ["x from the core's middle (Å)", "y", "the clean site's volume (% over the crystal's)", "nearest atoms", "binding (eV)"], "rows": [[0.9, -0.8, 2.1, "4 N at 2.10–2.16 Å", 1.0], [-0.7, 1.7, 2.1, "4 N at 2.04–2.20 Å", 0.9], [-1.8, -0.7, 0.2, "4 N at 2.04–2.21 Å", 0.87], [2.0, 1.8, -0.8, "4 N at 2.06–2.09 Å", 0.29], [-9.1, 6.9, 0.0, "4 N at 2.06–2.07 Å", 0.01, "between the dislocations"]]}, "structures_in_r²SCAN": {"about": "Of the main states. Atoms are given in Å from the guest, with z along the line, and at the core y normal to (0001). The crystal's nearest neighbours are 1.95 Å apart. A Löwdin charge depends on its basis, and suits only a comparison of the two places.", "clean_core": {"period_ang": 3.18, "in_6.37_ang_of_line": {"rings_of_3_4_5_or_7_atoms": {}, "atoms_without_their_four_usual_neighbours": {}}, "shortest_and_longest_bonds_ang": {"Ga–N": [1.9, 2.14]}, "least_and_greatest_bond_angle_deg": [91, 130]}, "at_the_core": {"ang_from_the_core's_middle": 1.3, "clean_site's_Voronoi_volume_percent_over_the_crystal's": 2.1, "clean_site's_neighbours": {"N": 4}, "electron's_potential_energy_at_the_clean_site_over_the_far_atoms'_eV": -0.34, "nearest_atoms": "4 N at 2.10–2.16 Å", "ang_off_its_site": 0.1, "host_atoms_that_moved_over_0.3_bonds": 0, "Lowdin_charge_e": 1.28, "moment_added_to_the_cell_muB": 0.0, "atoms": ["Sc 0.00 0.00 0.00", "N 1.16 -0.65 1.63", "N 1.08 -0.68 -1.70", "N 0.05 2.02 0.76", "N -1.81 -0.65 -0.98", "N -1.62 -0.60 2.23", "Ga -2.79 0.05 0.49", "Ga 1.02 2.62 -0.87", "N 0.03 1.91 -2.45", "Ga 1.08 -2.57 1.39", "Ga 0.14 0.03 3.16", "N 0.09 -3.18 -0.26", "Ga -1.77 -2.58 -0.69", "Ga 2.87 0.00 -1.45", "Ga 0.08 -0.03 -3.24", "Ga 1.06 -2.60 -1.83", "N -2.76 1.95 -0.11", "Ga 2.93 0.01 1.77", "Ga -1.74 2.61 1.37"]}, "in_the_perfect_crystal": {"nearest_atoms": "4 N at 2.06–2.07 Å", "ang_off_its_site": 0.04, "host_atoms_that_moved_over_0.3_bonds": 0, "Lowdin_charge_e": 1.21, "moment_added_to_the_cell_muB": 0.0, "relaxation_volume_from_the_cell's_pressure_ang3": 5.7, "atoms": ["Sc 0.00 0.00 0.00", "N -0.98 -0.63 1.69", "N -0.98 -0.63 -1.69", "N 1.96 -0.63 0.00", "N 0.00 2.07 0.00", "N 0.00 -3.15 0.00", "Ga 1.87 -2.57 0.00", "Ga -0.94 -2.57 1.62", "Ga -0.94 -2.57 -1.62", "Ga -0.01 0.04 3.21", "Ga -0.01 0.04 -3.22", "Ga 2.79 0.04 1.60", "Ga 2.79 0.04 -1.60", "Ga -2.79 0.04 1.62", "Ga -2.79 0.04 -1.62", "Ga 1.85 2.65 0.00", "Ga -0.93 2.65 -1.60", "Ga -0.93 2.65 1.60"]}}, "run_times": ["r²SCAN relaxation of the host alone in the dipole's cell, with a search for lower electronic states, in our DFT code (576 atoms): 417 s on 32 vCPUs (AMD EPYC).", "a search of a defect's sites and shapes, with the learned potential PET-MAD, 2 runs (576 atoms): 176 to 276 s each on 16 vCPUs (AMD EPYC, Intel Xeon).", "r²SCAN relaxation of the defect in the dipole's cell, with a search for lower electronic states, in our DFT code, 9 runs (576 atoms): 35 to 58 s each on one H100.", "relaxations with a learned potential, and not DFT, 6 runs (576 atoms): 4 to 11 s each on one shared H100.", "HSE06 single point of the defect in the dipole's cell, with a search for lower electronic states, in our DFT code (576 atoms): 61 s on one H100.", "HSE06 single point of the host alone in the dipole's cell, with a search for lower electronic states, in our DFT code (576 atoms): 57 s on one H200.", "r²SCAN relaxation of carriers that the clean core traps, in the dipole's cell, with a search for lower electronic states, in our DFT code, 4 runs (576 atoms): 450 to 2,179 s each on 32 vCPUs (AMD EPYC, Intel Xeon).", "dielectric-dependent r²SCAN hybrid single point of the defect in the dipole's cell, with a search for lower electronic states, in our DFT code (576 atoms): 78 s on one H100.", "dielectric-dependent r²SCAN hybrid single point of the host alone in the dipole's cell, with a search for lower electronic states, in our DFT code (576 atoms): 71 s on one H200.", "r²SCAN relaxation of the host alone in the perfect supercell, with a search for lower electronic states, in our DFT code (576 atoms): 513 s on 32 vCPUs (AMD EPYC).", "r²SCAN relaxation of the defect in the perfect supercell, with a search for lower electronic states, in our DFT code, 3 runs (576 atoms): 35 to 45 s each on one H100.", "HSE06 single point of the defect in the perfect supercell, with a search for lower electronic states, in our DFT code (576 atoms): 61 s on one H100.", "HSE06 single point of the host alone in the perfect supercell, with a search for lower electronic states, in our DFT code (576 atoms): 57 s on one H200.", "dielectric-dependent r²SCAN hybrid single point of the defect in the perfect supercell, with a search for lower electronic states, in our DFT code (576 atoms): 76 s on one H100.", "dielectric-dependent r²SCAN hybrid single point of the host alone in the perfect supercell, with a search for lower electronic states, in our DFT code (576 atoms): 70 s on one H200."]}